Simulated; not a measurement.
{"formula": "MnC4H4O4·4H2O", "space_group": "P-1", "property": "dielectric response", "method": {"name": "r²SCAN+U+rVV10 (U = 1.7 eV on Mn) finite displacements for the vibrations and the Born charges, by forces and Berry phases, and HSE06 perturbation theory for the electronic permittivity, at 0 K, in its magnetic order", "program": "dft", "known_error": "In our tests of this method on magnetic insulators in which HSE06 gave a value, most of them with a U, the electronic permittivity was typically 5% from the measured one (12 crystals, whose mean errors reached 10%), and the static one typically 7% (15, many measured at room temperature, whose mean errors reached 21%), but no tested crystal was molecular or hydrogen-bonded or was made of layers or chains."}, "notes": ["Perturbation theory here doesn't take r²SCAN with spin, so the electronic permittivity is HSE06's, on the same structure.", "Harmonic stretches of bonds to H lie several per cent above the real ones.", "Any group that turns in the real crystal, and would add to the static permittivity, is held here in one orientation.", "The indices and the reflectance, at normal incidence, hold well below the gap and above the vibrations, and the polarisability is by Clausius and Mossotti's relation. A single permittivity is a mean over directions, and the single index and the reflectance follow from the mean electronic permittivity. The principal indices are listed lowest first, and the birefringence is their spread.", "Tensors have x along a and y in the plane of a and b, and a Born tensor is that of the atom at its site's listed position, with a row for each direction of the field. An element's sites are numbered in the structure's order.", "The listed frequencies are harmonic, at Γ and transverse, with each degenerate set given once. Stability away from Γ wasn't calculated.", "The remaining notes are on the crystal's structure and ground state.", "In our tests on oxides of divalent Mn or Ni, the gap in r²SCAN with a U was mostly too narrow, by up to 1.8 eV.", "r²SCAN+U+rVV10 can choose the wrong magnetic order, or give one to a crystal that really has none."], "caution": "The crystal's structure or ground state is in some doubt; see the notes after the results.", "values": {"static_permittivity": 4.82, "electronic_permittivity": 2.44, "ionic_permittivity": 2.37, "refractive_index": 1.56, "principal_refractive_indices": [1.471, 1.592, 1.623], "birefringence": 0.152, "reflectance_below_the_gap": 0.048, "electronic_polarisability_Å3_per_formula_unit": 15.8, "static_permittivity_tensor": [[4.83, 0.26, 0.26], [0.26, 4.25, 0.05], [0.26, 0.05, 5.37]], "electronic_permittivity_tensor": [[2.41, 0.19, 0.04], [0.19, 2.32, 0.02], [0.04, 0.02, 2.61]], "born_charges_e": [{"site": "Mn", "mean": 2.36, "tensor": [[2.34, 0.01, 0.01], [0.06, 2.28, -0.15], [0.14, -0.31, 2.45]]}, {"site": "H1", "mean": 0.06, "tensor": [[0.11, 0, 0.05], [0.01, 0.05, 0.01], [0.02, -0.05, 0.01]]}, {"site": "H2", "mean": 0.06, "tensor": [[0.03, 0.02, 0], [0, 0.13, 0.05], [-0.05, 0.01, 0.01]]}, {"site": "H3", "mean": 0.63, "tensor": [[0.36, 0.17, 0.15], [0.08, 0.93, 0.33], [0.14, 0.42, 0.59]]}, {"site": "H4", "mean": 0.62, "tensor": [[0.44, 0.09, 0.26], [0.11, 0.47, 0.23], [0.28, 0.23, 0.96]]}, {"site": "H5", "mean": 0.67, "tensor": [[1.09, -0.16, -0.42], [-0.08, 0.29, 0], [-0.58, 0.05, 0.63]]}, {"site": "H6", "mean": 0.65, "tensor": [[0.97, 0.4, -0.24], [0.36, 0.64, -0.17], [-0.15, -0.11, 0.33]]}, {"site": "C1", "mean": -0.11, "tensor": [[-0.18, -0.31, 0], [-0.29, -0.21, 0.01], [0.15, 0.16, 0.06]]}, {"site": "C2", "mean": 1.74, "tensor": [[1.37, 0.9, 0.59], [0.91, 1.06, 0.12], [0.49, 0.15, 2.79]]}, {"site": "O1", "mean": -1.23, "tensor": [[-1.34, -0.14, 0.1], [-0.15, -1.26, -0.19], [0.22, -0.26, -1.11]]}, {"site": "O2", "mean": -1.66, "tensor": [[-1.26, -0.04, -0.26], [-0.11, -1.11, -0.02], [0.01, 0.23, -2.6]]}, {"site": "O3", "mean": -1.18, "tensor": [[-1.25, -0.19, 0.09], [-0.19, -1.03, -0.12], [0.02, -0.18, -1.27]]}, {"site": "O4", "mean": -1.42, "tensor": [[-1.52, -0.78, -0.33], [-0.71, -1.09, -0.2], [-0.63, -0.5, -1.65]]}], "infrared_active_frequencies_cm-1": [72, 109, 128, 139, 154, 165, 195, 226, 262, 302, 356, 417, 568, 574, 598, 623, 665, 704, 724, 807, 823, 837, 953, 1204, 1238, 1399, 1447, 1566, 1643, 1698, 3024, 3070, 3254, 3331, 3427, 3477], "permittivity_that_each_adds": [0.1, 0.14, 0.12, 0.12, 0.38, 0.32, 0.4, 0.02, 0.1, 0.07, 0.02, 0.02, 0.01, 0.02, 0.02, 0.02, 0.04, 0.01, 0.06, 0.04, 0.03, 0.04, 0.0, 0.0, 0.02, 0.04, 0.01, 0.08, 0.01, 0.01, 0.0, 0.0, 0.02, 0.03, 0.03, 0.01], "other_optical_frequencies_cm-1": [86, 92, 122, 140, 169, 188, 223, 253, 293, 319, 423, 444, 592, 599, 674, 709, 747, 763, 766, 835, 966, 1052, 1121, 1320, 1338, 1424, 1461, 1595, 1710, 1740, 3012, 3052, 3230, 3320, 3412, 3465], "highest_polar_longitudinal_frequency_cm-1": 3523}, "structure": {"cell": {"a": 5.212, "b": 5.298, "c": 7.781, "alpha": 84.19, "beta": 76.22, "gamma": 78.66}, "sites": [["Mn", "1a", 0, 0, 0], ["H", "2i", 0.1312, 0.3205, 0.3484], ["H", "2i", 0.1525, 0.4389, 0.6504], ["H", "2i", 0.2019, 0.4496, 0.058], ["H", "2i", 0.2725, 0.8396, 0.6414], ["H", "2i", 0.4299, 0.259, 0.9465], ["H", "2i", 0.442, 0.9974, 0.7102], ["C", "2i", 0.0309, 0.5083, 0.4002], ["C", "2i", 0.2109, 0.6978, 0.3154], ["O", "2i", 0.2351, 0.2872, -0.0006], ["O", "2i", 0.2515, 0.7276, 0.1452], ["O", "2i", 0.3006, 0.8919, 0.7518], ["O", "2i", 0.3162, 0.8138, 0.4039]], "relaxed_in": "r²SCAN+U+rVV10 (U = 1.7 eV on Mn)", "starting_structure": "a measured one from the Crystallography Open Database"}, "ground_state": {"method": "r²SCAN+U+rVV10", "program": "dft", "energy_above_hull_meV_per_atom": 51, "magnetic_order": "ferromagnetic", "kind_of_order_is_decided_in_this_method": false}, "notes_on_the_results": {"notes": ["Of the 2.37 that the ions add to the mean permittivity, 0.40 comes from the vibration at 195 cm⁻¹ (kinetic energy 81% O), 0.38 from that at 154 cm⁻¹ (63% O and 24% Mn) and 0.32 from that at 165 cm⁻¹ (39% Mn, 39% O and 16% C). The lowest vibration that adds 0.1 or more is at 109 cm⁻¹ (75% O and 12% Mn), and adds 0.14. The polar vibrations' mean frequency, weighted by what each adds and taken over inverse squares, is 185 cm⁻¹. That leaves out those under 109 cm⁻¹, which together add only 0.10.", "The lowest optical vibration's kinetic energy is 68% O, 17% Mn and 11% C, and the highest one's 94% H.", "The structure's symmetry forbids piezoelectricity.", "For comparison, the crystal was relaxed again and calculated wholly in PBEsol, with a U of 3.9 eV on Mn, without dispersion forces. Its volume there is 4.3% larger. Its gap on the k-mesh is then 4.15 eV. That gives a mean electronic permittivity of 2.56 and a static one of 5.20, with the lowest vibration at 77 cm⁻¹. That relaxation, and any run in PBEsol with phonons or Berry phases, count in this record's times, but not in its values.", "The remaining notes are on the crystal's structure and ground state.", "Its volume ends 5% smaller than in the measured structure from which it began. The calculation leaves out thermal and zero-point expansion.", "The magnetic order is undecided, since the lowest states are too close to rank with confidence."]}, "run_times": {"this_property": ["r²SCAN+U+rVV10 finite-difference Γ-point phonons with their ground state (25 atoms, 60 k-points, spin-polarised): 7.2 min on 16 vCPUs (AMD EPYC).", "r²SCAN+U+rVV10 single point with Berry-phase polarisation, 76 runs (25 atoms, 75 k-points, spin-polarised): 9 to 18 s each on 16 vCPUs (AMD EPYC), summing to 16 min.", "HSE06 single point (25 atoms, 18 k-points, spin-polarised): 21 s on 16 vCPUs (AMD EPYC).", "HSE06 DFPT permittivity and Born charges with their ground state (25 atoms, 18 k-points, further k-points of its own for the field's response, spin-polarised): 3.2 min on 16 vCPUs (AMD EPYC).", "PBEsol+U single point (25 atoms, 60 k-points, spin-polarised): 8 s on 16 vCPUs (AMD EPYC).", "PBEsol+U relaxation, 3 runs (25 atoms, spin-polarised): from 10 s (60 k-points, 2 steps) to 23 s (60 k-points, 14 steps) on 16 vCPUs (AMD EPYC), summing to 50 s.", "PBEsol+U single point with band energies, 3 runs (25 atoms, 196 k-points, spin-polarised): from 17 s (bands at 61 k-points) to 22 s (bands at 191 k-points) on 16 vCPUs (AMD EPYC), summing to 58 s.", "PBEsol+U DFPT Γ-point phonons, permittivity and Born charges with their ground state (25 atoms, 60 k-points, further k-points of its own for the field's response, spin-polarised): 69 s on 16 vCPUs (AMD EPYC).", "Together these used 8.1 vCPU-hours."]}}